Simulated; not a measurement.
{"fragment": "H", "formula": "H", "covered_by": "O*, 22 in the cell, or 20.5 a nm²", "face": "RuAl(100)", "about": "Part of a network of reactions for the thermal atomic layer deposition of RuAl on itself. The slab was cut from the crystal at rev-vdW-DF2's lattice (a = 2.993 Å), and is 8.8 Å thick, with its lowest 57% of atoms held and Al outermost. In rev-vdW-DF2 it had the lowest surface energy of 8 endings of 5 low-index faces that aren't polar, each in its smallest cell, at chemical potentials midway between those of the film's equilibria with its two neighbouring solids. In rev-vdW-DF2's tests of this slab with Cl, CO and an adatom, a finer k-mesh than the energies' moved an energy of adsorption by up to 0.02 eV (0.9%), a wider cell (where the site was the same) by 0.02 eV (0.9%), and more held layers by 0.02 eV (1.2%), where the percentages are of those energies' mean size.", "method": "Plane-wave PAW DFT in our DFT code. rev-vdW-DF2 made the structures and vibrations, from starts that learned potentials proposed, and r²SCAN+rVV10, optB88-vdW and RPBE are single points on those structures. optB88-vdW is close kin to rev-vdW-DF2, so their agreement shows little. RPBE has no dispersion, so it binds large fragments too weakly, to the slab and to each other. A star marks what is adsorbed. Energies are electronic, with no zero-point energy unless they say so. PET-MAD ran with D3 dispersion. The slab is Al48Ru36, with its lowest 48 atoms held, in a cell of 1.07 nm² by 25 Å, with a dipole correction. Its k-mesh is 2×2 shifted for structures and 3×3 for energies, which are extrapolated from a Gaussian smearing of 0.2 eV. Each energy had a search for lower electronic states. rev-vdW-DF2's also tested for a magnet, and the other methods have spin only where it found one. In a bond or a structure the slab's atoms are marked (s) and the layer's (l), and z is from the slab's highest atom under the layer alone. Atoms count as bonded within 1.22 times the sum of their covalent radii plus 0.1 Å, and hollows of different stacking aren't told apart. Wavenumbers are with the slab held still, so by the reduced mass the stretch of a bond to one of its atoms is too low, by up to about half where that atom is much the lighter. The layer is held still too, so the stretch of a heavy atom's bond to one of its light atoms can be several times too low. The layer's copies are spectators, and whatever the equation names is added to them. Every structure has that same count, which stay whole on the slab but are arranged anew, and its energy is taken against the layer alone, as its own search arranged it, which needn't be the lowest way. What is added can squeeze the spectators into the rest of a small cell, which can cost more than on a wide face at this coverage. Only a metal atom that is added, bare or in a complex, may bond to spectators, and not if one of its ligands is their like. Any other bond to one counts as another species, and so as another step. Whether such a layer would form, or last at a process's temperature, isn't tested here.", "the_layer_alone_in_rev-vdW-DF2": {"copies_by_their_bonds": {"O to 2 Al and 2 Ru": 10, "O to 2 Al": 8, "O to 3 Al": 3, "O to 3 Al and 1 Ru": 1}, "copies_under_a_slab_atom": 10, "it_rebuilds_the_face": "It moves atoms of the slab by up to about 1.5 Å."}, "known_errors": ["Against 9 binding energies of H, O and small molecules on Ru, Rh and Ir, derived from measurements, the mean absolute error was 0.33 eV (29% of the mean size) in rev-vdW-DF2, 0.49 (43%) in r²SCAN+rVV10, 0.33 (29%) in optB88-vdW and 0.29 (25%) in RPBE. In rev-vdW-DF2, all of them were too strong. RPBE's error is mostly that of NH₃ and two alkanes, which it binds too weakly or not at all. In rev-vdW-DF2, 7 differences between them of over 0.2 eV (0.61 on average) were 25% off, and 100% had the right sign. So rev-vdW-DF2 missed our pass mark (0.2 eV and 25%, with differences under 50% off and 85% right in sign). Trends between faces are barely tested. No measured case had a halogen, a precursor or a large ligand, or was on Mo or a compound.", "That check is of clean faces. Among spectators only two values were checked, water's binding among O on Ru and CO's barrier to burning among O on Rh (with 0.44 of a layer, against the measured 0.5), and the mean absolute error was 0.18 eV (20% of the mean size) in rev-vdW-DF2, 0.33 (37%) in r²SCAN+rVV10, 0.18 (21%) in optB88-vdW and 0.27 (30%) in RPBE. These are too few for a pass.", "A lower arrangement may exist. A fragment that is no step's reactant has seldom had such a start.", "Of 161 random states and tops on covered faces, a search twice as long from another seed found one lower by over 0.1 eV for 29 (18%), by 1.12 eV at most, and only a higher one for 25. It found one for 1 of the 2 that had none.", "In 14 random cases with no spin in the narrower cells, VASP's r²SCAN+rVV10 gave the saddles' heights over their two ends within 0.008 eV of this program's on average (1.0% of their mean size), and 0.04 eV at worst."], "search": "The learned potential PET-MAD relaxed 56 starts, and then 48 changes to the lowest. Some were set aside, as two spectators came within bonding distance (13 starts); it bonded to a spectator (13 starts); one of the slab's atoms left its site (6 starts). Another learned potential relaxed the lowest again. DFT relaxed 4 of the proposed structures.", "reaction": "0.5 H2(g) → H*", "its_energy_eV": {"covered": {"rev-vdW-DF2": -0.6, "r²SCAN+rVV10": -0.71, "optB88-vdW": -0.6, "RPBE": -0.54, "range": "0.17 eV, 28% of their mean size (0.11 eV without RPBE)", "signs": "agree"}, "clean": {"rev-vdW-DF2": -0.19, "r²SCAN+rVV10": -0.1, "optB88-vdW": -0.25, "RPBE": -0.16}}, "rise_from_the_clean_face_eV": {"rev-vdW-DF2": -0.41, "r²SCAN+rVV10": -0.61, "optB88-vdW": -0.35, "RPBE": -0.38, "range": "0.26 eV, 59% of their mean size (0.26 eV without RPBE)", "signs": "agree"}, "in_rev-vdW-DF2": {"bonded": "H to 2 Ru", "bonded_on_the_clean_face": "H to 1 Al", "bonds_to_the_slab_Å": {"H1–Ru(s)": [1.79, 1.83]}, "bader_charge_e": -0.38, "work_function_eV": {"the_layer_alone": 6.69, "with_it": 6.69}, "wavenumbers_cm-1": "494 1098 1322", "to_the_nearest_spectators_Å": ["H1–O(l) 2.52", "H1–O(l) 2.55", "H1–O(l) 2.82"], "structure_Å": "H1 0.00 0.00 -1.99; Ru(s) 0.86 1.34 -2.79; Ru(s) -1.01 -1.31 -2.77; O(l) -0.17 1.23 0.21; O(l) -0.12 -1.34 0.17; O(l) -2.42 1.25 -1.26"}, "doubts": ["Some of these results are doubtful; see the notes after them."], "notes_on_the_results": {"doubts": ["H*, with the layer, moves an atom of the slab by about 1.64 Å, so it doesn't simply lie on the face as that was cut.", "In rev-vdW-DF2 3 of 4 starts of H* didn't stay as they were. The lowest of those moved an atom of the surface by 2.2 Å, 0.74 eV below the given state, which may be short-lived."]}, "run_times": ["a search for a fragment's layers with the learned potential PET-MAD (109 atoms): 3,048 s on 16 vCPUs (AMD EPYC).", "anneals by molecular dynamics, and relaxations with a learned potential, and not DFT (106 atoms): 99 s on one shared H100.", "relaxations with a learned potential, and not DFT, 2 runs (106 to 107 atoms): 2 s each on one shared H100.", "rev-vdW-DF2 relaxation of a slab in our DFT code, 9 runs (106 to 107 atoms): 50 to 628 s each on 16 vCPUs (AMD EPYC, Intel Xeon).", "rev-vdW-DF2 single point on a slab in our DFT code, with a search for lower electronic states, 3 runs (106 to 107 atoms): 62 to 280 s each on 16 vCPUs (AMD EPYC, Intel Xeon).", "a search for a fragment's poses with the learned potential PET-MAD (85 atoms): 38 s on 16 vCPUs (AMD EPYC).", "a search for a fragment's poses among spectators with the learned potential PET-MAD (107 atoms): 558 s on 16 vCPUs (Intel Xeon).", "a search for spectators' places around a held fragment with the learned potential PET-MAD (107 atoms): 759 s on 16 vCPUs (Intel Xeon).", "r²SCAN+rVV10 single point on a slab in our DFT code, with a search for lower electronic states, 2 runs (106 to 107 atoms): 94 to 203 s each on 16 vCPUs (AMD EPYC).", "optB88-vdW single point on a slab in our DFT code, with a search for lower electronic states, 2 runs (106 to 107 atoms): 42 to 52 s each on 16 vCPUs (AMD EPYC).", "RPBE single point on a slab in our DFT code, with a search for lower electronic states, 2 runs (106 to 107 atoms): 39 to 46 s each on 16 vCPUs (AMD EPYC).", "rev-vdW-DF2 force constants of an adsorbate by finite differences in our DFT code (107 atoms): 143 s on 16 vCPUs (AMD EPYC)."]}